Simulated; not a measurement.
{"formula": "MgCdTeSe", "space_group": "Cc", "property": "phonon spectrum", "method": {"name": "harmonic phonons by finite displacements in r²SCAN+rVV10", "program": "The DFT code for the forces and phonopy 4.13 for the dynamical matrices, with our own scripts for the force constants, their interpolation and the sums", "known_error": "In our tests of r²SCAN on insulators without moments, the highest optical frequency at Γ, without any longitudinal shift, was typically 1.3% from the measured one (91 crystals) and the entropy at 298 K 1.2% (62), with nine in ten within about 6 and 4%, but one soft polar mode was 30% too low. Those tests had phonopy's usual interpolation, and not this one, which hasn't been tested against measurement. It's least sure for the softest sound waves, which it can make too stiff or too soft, and so for the displacements, above all in layers, chains or molecules."}, "notes": ["The force constants are from frozen waves at 6 distinct wavevectors, on a superlattice that is at least 12 Å across.", "The LO–TO splitting is from Born charges and ε∞ found by perturbation theory with r²SCAN.", "The optical frequencies at Γ are without the shift of the longitudinal modes.", "The sums over the modes are given whether or not the crystal survives to each temperature, and leave out anharmonicity and thermal expansion.", "An instability between the calculated wavevectors could be missed, as could a weak one to a uniform strain.", "The Debye temperature is that of a Debye spectrum with the same mean frequency, and can lie far from the usual one, which rests on the sound waves.", "Wavevectors q are in the reciprocal axes of the conventional cell. After ≡ comes the shortest equivalent one.", "The values leave out spin–orbit coupling.", "The remaining notes are on the crystal's structure and ground state.", "The gap in r²SCAN+rVV10 is typically 20 to 30% too narrow, by our tests.", "With spin–orbit coupling a gap in r²SCAN+rVV10 is usually too narrow, so it needn't be nearer the real one than the gap without."], "structure": {"cell": {"a": 8.828, "b": 8.826, "c": 7.632, "beta": 125.17}, "sites": [["Mg", "4a", 0, 0.1096, 0], ["Cd", "4a", 0.0245, 0.3659, 0.4991], ["Te", "4a", 0.3841, 0.1302, 0.2493], ["Se", "4a", 0.3933, 0.3793, 0.7497]], "relaxed_in": "r²SCAN+rVV10", "starting_structure": "a calculated one from the Open Quantum Materials Database"}, "values": {"has_imaginary_modes": false, "highest_frequency_cm-1": 308, "optical_frequencies_at_gamma_cm-1": [45, 45, 60, 62, 74, 77, 135, 138, 141, 147, 149, 154, 164, 168, 174, 241, 250, 260, 260, 284, 290], "highest_longitudinal_frequency_at_gamma_cm-1": 308, "frequencies_at_zone_boundary_cm-1": {"q = (1, 0, 0) ≡ (0, 1, 0)": [32, 34, 36, 36, 42, 47, 65, 74, 106, 122, 129, 140, 146, 153, 155, 168, 173, 174, 242, 256, 262, 267, 284, 298], "q = (1, 0, 1/2)": [33, 33, 36, 36, 45, 45, 68, 68, 115, 115, 134, 134, 147, 147, 163, 163, 174, 174, 247, 247, 266, 266, 292, 292], "q = (1/2, 1/2, 0)": [35, 43, 47, 49, 54, 58, 73, 77, 87, 109, 133, 136, 145, 148, 161, 168, 174, 176, 244, 249, 265, 274, 283, 294], "q = (0, 0, 1/2)": [36, 36, 41, 41, 49, 49, 59, 59, 98, 98, 143, 143, 148, 148, 161, 161, 176, 176, 248, 248, 269, 269, 297, 297], "q = (1/2, 1/2, 1/2)": [36, 41, 44, 50, 55, 60, 71, 73, 102, 108, 128, 130, 146, 146, 164, 170, 173, 174, 240, 250, 261, 273, 287, 295]}, "dispersion_cm-1": {"(ζ, 0, 0)": {"ζ = 0": [0, 0, 0, 45, 45, 60, 62, 74, 77, 136, 138, 141, 147, 149, 156, 164, 168, 183, 247, 250, 260, 284, 284, 290], "ζ = 1/4*": [17, 17, 43, 45, 50, 55, 60, 74, 76, 132, 135, 141, 147, 149, 161, 161, 171, 181, 248, 249, 263, 282, 285, 290], "ζ = 1/2*": [28, 29, 41, 46, 53, 57, 69, 73, 85, 126, 129, 136, 147, 150, 159, 166, 173, 177, 246, 249, 266, 276, 284, 291], "ζ = 3/4*": [33, 34, 39, 43, 48, 51, 62, 71, 106, 124, 125, 138, 147, 151, 157, 168, 174, 175, 243, 252, 267, 268, 284, 296], "ζ = 1": [32, 34, 36, 36, 42, 47, 65, 74, 106, 122, 129, 140, 146, 153, 155, 168, 173, 174, 242, 256, 262, 267, 284, 298]}, "(0, ζ, 0)": {"ζ = 0": [0, 0, 0, 45, 45, 61, 62, 74, 77, 135, 139, 146, 147, 149, 154, 166, 174, 174, 241, 252, 260, 275, 284, 303], "ζ = 1/4*": [13, 21, 33, 45, 51, 57, 62, 73, 78, 130, 138, 144, 147, 148, 157, 167, 173, 175, 241, 252, 262, 274, 283, 301], "ζ = 1/2*": [24, 37, 44, 46, 56, 58, 59, 74, 78, 125, 135, 140, 146, 150, 157, 169, 173, 174, 241, 253, 263, 271, 283, 298], "ζ = 3/4*": [31, 37, 40, 44, 45, 50, 61, 76, 93, 124, 133, 137, 146, 153, 155, 171, 173, 173, 242, 255, 262, 269, 284, 297], "ζ = 1": [32, 34, 36, 36, 42, 47, 65, 74, 106, 122, 129, 140, 146, 153, 155, 168, 173, 174, 242, 256, 262, 267, 284, 298]}, "(0, 0, ζ)": {"ζ = 0": [0, 0, 0, 45, 45, 60, 63, 74, 77, 135, 138, 141, 149, 150, 156, 164, 168, 182, 250, 250, 260, 261, 290, 302], "ζ = 1/8*": [12, 12, 23, 45, 45, 59, 62, 72, 76, 136, 139, 142, 145, 150, 156, 163, 171, 181, 249, 250, 262, 262, 291, 301], "ζ = 1/4*": [23, 23, 41, 44, 46, 55, 60, 67, 73, 131, 138, 142, 145, 150, 157, 162, 174, 180, 248, 249, 265, 266, 292, 300], "ζ = 3/8*": [32, 32, 42, 42, 49, 51, 60, 62, 80, 116, 141, 143, 146, 149, 159, 162, 175, 178, 248, 248, 268, 268, 294, 299], "ζ = 1/2": [36, 36, 41, 41, 49, 49, 59, 59, 98, 98, 143, 143, 148, 148, 161, 161, 176, 176, 248, 248, 269, 269, 297, 297]}}, "density_of_states": {"bin_width_cm-1": 20, "percent_of_modes": [0, 8, 16, 9, 2, 3, 10, 10, 15, 0, 0, 0, 8, 8, 8, 0]}, "mean_frequency_cm-1": 144, "mean_frequency_by_element_cm-1": {"Mg": 239, "Cd": 97, "Te": 103, "Se": 138}, "debye_temperature_of_the_mean_frequency_K": 276, "widest_gap_cm-1": 56, "branch_groups": [{"branches": 18, "range_cm-1": [0, 184], "kinetic_energy_percent": {"Cd": 33, "Te": 31, "Se": 30}}, {"branches": 6, "range_cm-1": [240, 308], "kinetic_energy_percent": {"Mg": 84}}], "zero_point_energy_meV_per_atom": 26.8, "vibrational_free_energy_meV_per_atom": {"50 K": 25, "100 K": 19, "200 K": -6, "298 K": -43, "600 K": -198, "1000 K": -463}, "vibrational_entropy_J_per_K_mol_atoms": {"50 K": 7.5, "100 K": 17.0, "200 K": 30.9, "298 K": 40.2, "600 K": 57.1, "1000 K": 69.7}, "isochoric_heat_capacity_J_per_K_mol_atoms": {"50 K": 10.2, "100 K": 17.3, "200 K": 22.3, "298 K": 23.7, "600 K": 24.6, "1000 K": 24.8}, "isochoric_specific_heat_at_298_K_J_per_g_K": 0.276, "mean_on_site_force_constant_N_per_m": {"Mg": 89, "Cd": 82, "Te": 104, "Se": 110}, "rms_displacement_along_one_axis_at_298_K_Å": {"Mg": 0.137, "Cd": 0.147, "Te": 0.129, "Se": 0.125}, "rms_displacement_along_one_axis_at_0_K_Å": {"Mg": 0.062, "Cd": 0.048, "Te": 0.043, "Se": 0.047}, "rms_displacement_by_axis_at_298_K_Å": {"Mg": {"a": 0.137, "b": 0.138, "c": 0.133}, "Cd": {"a": 0.147, "b": 0.147, "c": 0.148}, "Te": {"a": 0.128, "b": 0.128, "c": 0.131}, "Se": {"a": 0.126, "b": 0.127, "c": 0.12}}}, "ground_state": {"method": "r²SCAN+rVV10", "program": "dft", "energy_above_hull_meV_per_atom": 74, "magnetic_order": "none"}, "notes_on_the_results": {"notes": ["For the interpolation, each force constant, apart from the dipoles' part, which is summed by Ewald's method, is shared among its pair's periodic images, with weights that fall as the seventh power of their distance, and the shares are then adjusted to meet Born and Huang's conditions of rotational invariance and zero stress. That leaves the modes at the superlattice's own wavevectors as they were calculated.", "The zone's boundary is listed only where a wave doubles the cell. The softest mode there has 49% of its kinetic energy on Cd and 44% on Te, and moves the atoms mostly along c. Cd moves furthest.", "The dispersion's lines are in the reciprocal axes of the conventional cell, and run from Γ up to the wave that doubles the primitive cell. A point with * is interpolated, which is least sure for the lowest branches, and can make a real mode imaginary, or an imaginary one real. At ζ = 0 the longitudinal modes have their shift for that direction."]}, "run_times": {"this_property": ["r²SCAN+rVV10 single point (8 atoms, 128 k-points): 29 s on 4 vCPUs (AMD EPYC).", "r²SCAN+rVV10 single point, 110 runs: from 9 s (8 atoms, 128 k-points) to 34 s (16 atoms, 4×4×4 k-mesh) on 16 vCPUs (AMD EPYC), summing to 37 min.", "r²SCAN DFPT permittivity and Born charges with their ground state (8 atoms, 75 k-points, 320-point k-mesh for the density and further k-points of its own for the field's response): 1.7 min on 16 vCPUs (AMD EPYC).", "phonopy, phonon spectrum and thermal properties from given force constants (8 atoms): 3 s on 4 vCPUs (AMD EPYC).", "phonopy, phonon spectrum and thermal properties from given force constants (8 atoms): 10 s on 1 vCPU (Intel Xeon).", "phonopy, phonon density of states from given force constants (8 atoms): 3 s on 1 vCPU (Intel Xeon).", "phonopy, phonon dispersion from given force constants (8 atoms): 1 s on 1 vCPU (Intel Xeon).", "Together these used 10 vCPU-hours."]}}